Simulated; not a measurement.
{"formula": "Sc2PTe2", "space_group": "R-3m", "property": "Bader charges", "method": {"name": "r²SCAN+rVV10, with Bader's analysis of the density", "program": "our DFT code", "known_error": "In our tests on over 100 crystals, our DFT code's and VASP's mean charges of an element differed by 0.01 e in the median, and by about 0.3 e at most, in perchlorates, where our DFT code's match a calculation with all the electrons."}, "notes": ["A Bader charge is not an oxidation state: in a salt it's usually smaller, and in an alloy it also counts how the atoms share the space.", "Our own script averages the atoms' charges, and gives any maximum of the density on a bond between two like atoms of a non-metal or metalloid to those atoms.", "Electrons between the atoms, as in an electride, count as an atom's unless the density has a maximum there.", "The values leave out spin–orbit coupling."], "values": {"mean_charges_e": {"Sc": 1.66, "P": -1.77, "Te": -0.78}, "mean_basin_volumes_Å3": {"Sc": 11.0, "P": 28.2, "Te": 38.1}}, "structure": {"cell": {"a": 3.801, "c": 30.294}, "sites": [["Sc", "6c", 0, 0, 0.3832], ["P", "3a", 0, 0, 0], ["Te", "6c", 0, 0, 0.2208]], "relaxed_in": "r²SCAN+rVV10", "starting_structure": "a calculated one from the Alexandria database"}, "ground_state": {"method": "r²SCAN+rVV10", "program": "our DFT code", "energy_above_hull_meV_per_atom": 125, "magnetic_order": "none"}, "run_times": {"this_property": ["Our DFT code, r²SCAN+rVV10 single point with Bader charges (5 atoms, 784 k-points): 13 s on 4 vCPUs (AMD EPYC)."]}}